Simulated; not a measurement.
{"formula": "Y2ScAlO6", "space_group": "P2_1/c", "property": "Seebeck coefficient against doping and temperature", "of": {"carriers": "holes"}, "method": {"name": "Boltzmann equation at a constant relaxation time, on r²SCAN's bands with spin–orbit coupling", "program": "The DFT code and BoltzTraP2 26.3.1", "known_error": "In our only tests with gaps over 1 eV in r²SCAN, on three oxides and TiCoSb, whose gaps reach 2.2 eV, it fell short of all 14 measured coefficients, typically by a third."}, "notes": ["BoltzTraP2 interpolated the bands from 155 k-points that symmetry leaves distinct, and misses further points near the edges by about 3 meV.", "Each mass is that of one parabolic band with as many holes and the same conductivity or Seebeck coefficient.", "The values without an axis are for grains of all orientations side by side. In so low a symmetry the axes are the conductivity's principal ones, which are found anew at each doping and temperature.", "While one sign of carrier conducts, the coefficient depends on how the relaxation time changes with energy, and not on its length. The second set of values has scattering in proportion to the density of states, which in doped crystals missed measurements by more, nearly always falling short, and sometimes had the wrong sign.", "Doping only moves the Fermi level in the static crystal's bands, which is crude at 10²¹ per cm³. Phonon drag and polarons are left out, and whether the crystal can be so doped or so heated isn't calculated.", "The remaining notes are on the crystal's structure and ground state.", "The gap in r²SCAN is typically 20 to 30% too narrow, by our tests."], "caution": "Some of these results are doubtful; see the notes after them.", "values": {"net_doping_per_cm3": [1e+18, 1e+19, 1e+20, 1e+21], "seebeck_coefficient_microvolt_per_K": {"300 K": [595, 398, 218, 117], "600 K": [758, 560, 366, 196], "900 K": [832, 634, 437, 247]}, "seebeck_coefficient_with_scattering_by_density_of_states_microvolt_per_K": {"300 K": [506, 309, 125, -7], "600 K": [638, 439, 244, 71], "900 K": [719, 520, 323, 136]}, "seebeck_coefficient_by_axis_microvolt_per_K": {"best conducting": {"300 K": [574, 377, 194, 84], "600 K": [719, 521, 327, 158], "900 K": [797, 599, 402, 216]}, "second": {"300 K": [636, 440, 260, 137], "600 K": [794, 596, 400, 221], "900 K": [856, 658, 460, 268]}, "third": {"300 K": [641, 445, 267, 166], "600 K": [807, 609, 414, 231], "900 K": [862, 663, 466, 271]}}, "conductivity_over_relaxation_time_1e18_per_ohm_m_s": {"300 K": [0.015, 0.15, 1.3, 8.4], "600 K": [0.0075, 0.075, 0.73, 6.0], "900 K": [0.0048, 0.048, 0.48, 4.3]}, "conductivity_over_relaxation_time_by_axis_1e18_per_ohm_m_s": {"best conducting": {"300 K": [0.03, 0.29, 2.6, 13], "600 K": [0.012, 0.12, 1.1, 8.1], "900 K": [0.0063, 0.063, 0.62, 5.3]}, "second": {"300 K": [0.0082, 0.082, 0.8, 7.0], "600 K": [0.0059, 0.058, 0.58, 5.2], "900 K": [0.0043, 0.043, 0.43, 4.1]}, "third": {"300 K": [0.0063, 0.062, 0.61, 5.7], "600 K": [0.005, 0.05, 0.49, 4.7], "900 K": [0.0039, 0.038, 0.38, 3.7]}}, "fermi_level_below_the_valence_band_top_eV": {"300 K": [-0.11, -0.05, 0.01, 0.1], "600 K": [-0.32, -0.2, -0.08, 0.05], "900 K": [-0.56, -0.38, -0.2, -0.02]}, "conductivity_mass_in_electron_masses": {"300 K": [1.9, 1.9, 2.1, 3.3], "600 K": [3.7, 3.8, 3.9, 4.7], "900 K": [5.8, 5.8, 5.9, 6.5]}, "seebeck_mass_in_electron_masses": {"300 K": [2.2, 2.2, 2.4, 4.4], "600 K": [3.9, 3.9, 4.0, 4.6], "900 K": [4.6, 4.6, 4.6, 4.8]}, "highest_power_factor_over_relaxation_time_1e10_W_per_m_K2_s": {"300 K": 12, "600 K": 23, "900 K": 27}, "doping_at_that_power_factor_per_cm3": {"300 K": 1e+21, "600 K": 1e+21, "900 K": 1e+21}, "seebeck_coefficient_at_that_power_factor_microvolt_per_K": {"300 K": 117, "600 K": 196, "900 K": 247}, "gap_of_these_bands_eV": 5.09}, "structure": {"cell": {"a": 5.293, "b": 5.548, "c": 9.266, "beta": 124.55}, "sites": [["Y", "4e", 0.2666, 0.062, 0.7498], ["Sc", "2a", 0, 0, 0], ["Al", "2d", 0.5, 0, 0.5], ["O", "4e", 0.1537, 0.039, 0.2617], ["O", "4e", 0.2624, 0.6884, 0.0544], ["O", "4e", 0.3736, 0.2083, 0.0584]], "relaxed_in": "r²SCAN", "starting_structure": "a calculated one from the Alexandria database"}, "ground_state": {"method": "r²SCAN", "program": "dft", "energy_above_hull_meV_per_atom": 31, "magnetic_order": "none"}, "notes_on_the_results": {"notes": ["The bands have a gap of 5.09 eV, against a gap of 5.09 eV without spin–orbit coupling.", "Within 0.3 eV of their top, the valence bands have maxima at Γ (one valley), at Γ (one valley, 0.09 eV lower), at the zone-boundary point k = (0, 0.5, 0.5) (one valley, 0.14 eV lower), at Γ (one valley, 0.19 eV lower) and further off at other points. Here k is in the reciprocal axes of the conventional cell. Valleys with a barrier of under 15 meV between them count as one.", "The highest power factor is sought among the dopings of 10¹⁷ to 10²¹ per cm³ that give the coefficient the carriers' own sign, and leave the Fermi level within 0.5 eV of the gap. At 300, 600 and 900 K it is still rising at one of those limits."]}, "run_times": {"this_property": ["r²SCAN+SOC single point with band energies, 3 runs (20 atoms, 48 k-points): from 17 s (bands at 5 k-points) to 46 s (bands at 127 k-points) on 16 vCPUs, summing to 85 s.", "BoltzTraP2, band interpolation and Boltzmann transport (20 atoms, 20 bands, 155 irreducible k-points): 7 s on 4 vCPUs (Intel Xeon).", "BoltzTraP2, band interpolation and search for valleys (20 atoms, 20 bands, 155 irreducible k-points): 2 s on 4 vCPUs (Intel Xeon).", "Together these used 23 vCPU-minutes."]}}